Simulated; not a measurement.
{"formula": "Ca2AlGeP", "space_group": "P2_1/m", "property": "relaxed structure and formation energy", "method": {"name": "r²SCAN", "program": "dft", "known_error": "On compounds other than oxides and halides in our tests, it missed measured formation enthalpies by 0.06 eV per atom and volumes by 1.6% on average. Its competing phases and elements may have used any of our builds. Put on one zero, their energies agreed within 0.13 meV per atom in nine of ten, but about one magnetic run in fifty ended in another state."}, "notes": ["A learned potential took the relaxation's first steps, and DFT finished it. No distortion of lower symmetry was looked for, except any that an order of spins or orbitals brings, so the crystal may be unstable against one.", "The hull is built from a list of measured and predicted phases of these elements, in the same method. Most of those were relaxed by a learned potential and then loosely by DFT, which in a few left the potential's cell as it was.", "A label such as Ca1 counts that element's sites, in the structure's order.", "Our list of phases has no other structure of this formula, so none was compared."], "caution": "Some of these results are doubtful; see the notes after them.", "structure": {"cell": {"a": 6.63, "b": 4.219, "c": 8.521, "beta": 94.52}, "sites": [["Ca", "2e", 0.1444, 0.25, 0.3533], ["Ca", "2e", 0.2387, 0.25, 0.915], ["Al", "2e", 0.5215, 0.25, 0.636], ["Ge", "2e", 0.699, 0.25, 0.3742], ["P", "2e", 0.7692, 0.25, 0.8594]], "relaxed_in": "r²SCAN", "before_relaxation": {"source": "a calculated one from the Alexandria database", "space_group": "P2_1/m", "cell": {"a": 6.678, "b": 4.24, "c": 8.529, "beta": 94.7}, "sites": [["Ca", "2e", 0.145, 0.25, 0.3534], ["Ca", "2e", 0.2372, 0.25, 0.9154], ["Al", "2e", 0.523, 0.25, 0.6375], ["Ge", "2e", 0.6994, 0.25, 0.3726], ["P", "2e", 0.7729, 0.25, 0.8603]]}}, "values": {"formation_energy_eV_per_atom": -0.895, "energy_above_hull_meV_per_atom": 36, "cohesive_energy_eV_per_atom": 3.9, "band_gap_eV": 0.27, "gap_is_direct": true, "least_direct_gap_eV": 0.27, "density_g_per_cm3": 2.95, "volume_Å3_per_atom": 23.76, "magnetic_order": "none", "dimensions_of_bonding": 3, "is_polar": false, "nearest_neighbours_Å": {"Al–P": 2.41, "Al–Ge": 2.56, "Ca–P": 2.86}, "neighbours": {"Ca1": "2 P at 2.87 Å, 3 Ge (1 at 2.97 and 2 at 3.25 Å) and 2 Al at 3.05 Å [1 more Ge at 3.67 Å]", "Ca2": "4 P (2 at 2.86, 1 at 3.11 and 1 at 3.59 Å), 1 Al at 3.14 Å and 2 Ge at 3.29 Å [CaP₄, with angles of 92, 95, 99 and 164°]", "Al": "1 P at 2.41 Å, 3 Ge (2 at 2.56 and 1 at 2.60 Å) and 3 Ca (2 at 3.05 and 1 at 3.14 Å)", "Ge": "3 Al (2 at 2.56 and 1 at 2.60 Å) and 5 Ca (1 at 2.97, 2 at 3.25 and 2 at 3.29 Å) [1 more Ca at 3.67 Å]", "P": "1 Al at 2.41 Å and 6 Ca (5 at 2.86 to 3.11 and 1 at 3.59 Å)"}, "shortest_distances_of_other_pairs_Å": {"Al–Al": 3.13, "Ca–Ca": 3.83}, "lowest_mixture_of_other_formulas": [{"formula": "Ca3Al2Ge3", "space_group": "Pnma", "share_of_atoms": 0.533, "formation_energy_eV_per_atom": -0.628, "structure_is_from": "the Materials Project"}, {"formula": "Ca3AlP3", "space_group": "Pnma", "share_of_atoms": 0.467, "formation_energy_eV_per_atom": -1.277, "structure_is_by_analogy": true}], "energy_above_that_mixture_meV_per_atom": 36}, "notes_on_the_results": {"notes": ["With a gap as narrow as this crystal's, r²SCAN can put the wrong valley lowest, as it does in Ge.", "Through its 2 P, Ca1 shares an edge with 1 Ca, and corners with 8 Ca (Ca–P–Ca 81 to 169°). Through its 4 P, Ca2 shares edges with 5 Ca, and corners with 10 Ca (Ca–P–Ca 81 to 169°). That count leaves out Al and Ge.", "The formation energy is relative to fcc Ca, fcc Al, diamond Ge and black P (measured enthalpies usually start from red P or else from white P, which lies higher).", "No moments survive from a start with parallel spins.", "The band gap is direct, at Γ.", "In r²SCAN, a gap as narrow as this crystal's is often half the real one, or less."]}, "run_times": {"relaxation_and_ground_state": ["The learned potential PET-MAD, first guess at the structure, which DFT may not use (10 atoms): 12 s on 4 vCPUs (Intel Xeon).", "r²SCAN single point, 4 runs (10 atoms): from 6 s (48 k-points, light settings) to 14 s (168 k-points) on 4 vCPUs (AMD EPYC), summing to 44 s.", "r²SCAN relaxation (10 atoms, 80 k-points, 5 steps): 9 s on 16 vCPUs (AMD EPYC).", "r²SCAN single point with band energies (10 atoms, 96 k-points, bands at 164 k-points): 8 s on 16 vCPUs (AMD EPYC).", "r²SCAN single point with band energies, 2 runs (10 atoms, 96 k-points, bands at 5 k-points): 9 to 12 s each on 4 vCPUs (AMD EPYC).", "Together these used 9.7 vCPU-minutes."]}}